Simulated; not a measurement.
{"formula": "Cs3Al2Bi3", "space_group": "P2_1/m", "property": "orbital make-up of the electronic states", "method": {"name": "r²SCAN+rVV10, with Löwdin's projections of the states", "program": "our DFT code", "known_error": "In our tests on 61 crystals, our DFT code and VASP agreed within 0.05 eV on a centre and 1 point on a share nine times in ten, but another choice of orbitals often changes a share by 10 to 60% of itself, and typically moves a centre by 0.1 eV, or by 0.3 for an early metal's d and 0.7 for a metal's p."}, "notes": ["Our DFT code projects the states on free atoms' orbitals, made orthogonal by Löwdin's method, and our own script averages over energy, so counts and shares are approximate.", "A shell's centre is the mean energy of the middle 80% of its filled states, over all its element's atoms, and its marks are the means around their 10% and 90% points. Its count includes its share of the bonds, so a formally empty shell has one too.", "Energies are from the valence-band top, and states are counted down to −17 eV. A shell may have gaps between its marks, so its centre is a mean and needn't be a level. Weight in a distant band can pull a mark far out, and the centre too.", "The shares of the highest filled and the lowest empty state are means over any states that are degenerate with them. Those within 0.3 eV can differ, since a flatter band nearby can outweigh that state.", "The empty d shell of Cs isn't projected on, so the other atoms' shares take in part of that weight.", "These states are calculated without spin–orbit coupling, which would split Bi 6p and Cs 5p, and could mix or swap the make-up of the band edges.", "The remaining notes are on the crystal's structure and ground state.", "The ground state's two gaps alone don't show whether spin–orbit coupling has inverted the bands.", "Without spin–orbit coupling, the gap in r²SCAN+rVV10 of a compound of Pb, Bi or Po can be far wider than the real one, as it is in PbTe and Bi₂Te₃.", "With spin–orbit coupling a gap in r²SCAN+rVV10 is usually too narrow, unless the bands are inverted, so it needn't be nearer the real one than the gap without."], "caution": "Some of these results are doubtful; see the notes after them.", "values": {"filled_shells": {"Cs 5p": {"electrons_per_atom": 6.0, "centre_eV": -9.65, "lower_mark_eV": -10.2, "upper_mark_eV": -9.3}, "Al 3p": {"electrons_per_atom": 1.9, "centre_eV": null, "lower_mark_eV": null, "upper_mark_eV": -1.1}, "Bi 6s": {"electrons_per_atom": 1.7, "centre_eV": -10.22, "lower_mark_eV": -11.3, "upper_mark_eV": -6.3}, "Bi 6p": {"electrons_per_atom": 4.0, "centre_eV": -1.57, "lower_mark_eV": -4.6, "upper_mark_eV": -0.2}}, "shares_within_0.3_eV_of_the_valence_band_top_percent": {"Bi 6p": 89, "Al 3p": 2, "the rest": 8}, "shares_within_0.3_eV_of_the_conduction_band_bottom_percent": {"Bi 6p": 32, "Al 3p": 13, "Bi 6s": 1, "the rest": 55}, "shares_of_the_highest_filled_state_percent": {"Bi 6p": 88, "Al 3p": 1, "Bi 6s": 1, "the rest": 10}, "shares_of_the_lowest_empty_state_percent": {"Bi 6p": 30, "Al 3p": 13, "the rest": 57}}, "structure": {"cell": {"a": 8.665, "b": 6.495, "c": 11.852, "beta": 109.6}, "sites": [["Cs", "2e", 0.0384, 0.25, 0.146], ["Cs", "2e", 0.3496, 0.25, 0.9393], ["Cs", "2e", 0.9579, 0.25, 0.5964], ["Al", "4f", 0.4863, 0.0013, 0.3461], ["Bi", "2e", 0.3106, 0.25, 0.4631], ["Bi", "2e", 0.6845, 0.25, 0.2655], ["Bi", "2e", 0.7245, 0.25, 0.8275]], "relaxed_in": "r²SCAN+rVV10", "starting_structure": "a guess, made by putting other elements into another crystal's structure, and relaxing or resizing it with learned potentials"}, "ground_state": {"method": "r²SCAN+rVV10", "program": "our DFT code", "energy_above_hull_meV_per_atom": 0, "magnetic_order": "none"}, "notes_on_the_results": {"notes": ["Part of Al 3p lies far down, among the s bands, which pull its lower mark down to −10.7 eV, and can pull its centre too, which comes out at −3.80 eV, so neither is given as a value.", "The highest energy at which Cs 5p holds most of the states is −9.16 eV, and the next band begins 3.90 eV above that.", "The rest of the states lies in shells that aren't named, such as most elements' outer s, or in no orbital, as between the atoms. At the conduction-band bottom it is so large that the named shells are a poor description. Most metals' empty p shells aren't projected on, so their neighbours' counts and shares take in part of that weight."]}, "run_times": {"this_property": ["Our DFT code, r²SCAN+rVV10 single point with density of states (16 atoms, 60 k-points, 315-point k-mesh for the density of states): 67 s on 16 vCPUs (Intel Xeon)."]}}